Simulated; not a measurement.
{"formula": "VCoAl", "space_group": "Cmcm", "property": "magnetocrystalline anisotropy and orbital moments", "method": {"name": "r²SCAN with spin–orbit coupling, in the projected form, by second variation, summed by tetrahedra", "program": "dft", "known_error": "On 20 ferromagnetic metals in our tests, given their measured structures and orders, it had the measured easy direction for 16 and the anisotropy constant within a factor of two for 10, but another order can reverse its sign. r²SCAN has no unique form for spins that can tilt. On 60 random magnets with small cells, in the DFT code but with smearing, older PAW data and coarser k-meshes, the spin–orbit part in its multicollinear form, which we trust less, differed from the projected form's by a median of 21%, and had the other sign for 6. In the projected form, second variation came within 10% of self-consistent runs for 56 of the 58 of those that had both."}, "notes": ["In the calculated order, spins are opposed in all of the Co–Co pairs at 2.88 Å and in none at 2.91 Å. The real crystal's pattern can be another.", "The anisotropy is for 0 K, and includes the dipolar energy. We haven't tested the orbital moments against measurements.", "The remaining notes are on the crystal's structure and ground state.", "r²SCAN puts the magnetic metals Cr, Fe and Co too low in energy beside many of their compounds, so one that has been made can seem unstable, most of all where that element is among its competing phases.", "r²SCAN can give a metal moments that are too large, or that the real one lacks, and can choose the wrong order."], "values": {"anisotropy_constant_MJ_per_m3": 0.055, "anisotropy_energy_meV_per_magnetic_atom": 0.012, "easy_axis": "a", "hard_axis": "b", "direction_is_clear_of_the_k_point_error": false, "orbital_moments_μB": {"spins along a": {"V": 0.0, "Co": 0.026}, "spins along c": {"V": -0.002, "Co": 0.028}}}, "structure": {"cell": {"a": 2.911, "b": 12.526, "c": 3.974}, "sites": [["V", "4c", 0, 0.2428, 0.25], ["Co", "4c", 0, 0.583, 0.25], ["Al", "4c", 0, 0.9207, 0.25]], "relaxed_in": "r²SCAN", "starting_structure": "a calculated one from the Alexandria database"}, "ground_state": {"method": "r²SCAN", "program": "dft", "energy_above_hull_meV_per_atom": 48, "magnetic_order": "antiferromagnetic"}, "notes_on_the_results": {"notes": ["Spin–orbit coupling is added to the collinear state by second variation. In r²SCAN the spin moments within atomic spheres are V ±0.09, Co ±0.68 μB.", "The easiest direction comes out as a. Spins along c cost 0.0123 meV per magnetic atom more, and along b, the hardest, 0.0472. The barrier between the first two is K = 0.055 MJ/m³, to within about 0.054 from the k-points and how they are summed. K is too near its error, so which direction is easier isn't settled.", "In meV per magnetic atom, the energy along c less that along a is made of +0.0145 from spin–orbit coupling in second variation with smearing, −0.0040 from removing the smearing and +0.0018 from the dipolar fields between the atoms (without a sample's shape). Half the change in each element's spin–orbit energy is V −0.0086, Co +0.0239, Al −0.0003. That splits what two elements cause together equally between them, and would add up to the first part if second order were exact.", "Orbital moments are means over a site's atoms, projected on orthogonalised (Löwdin) atomic orbitals, in second variation, and positive where parallel to the atom's spin.", "The dipolar part is summed over the spin density of the run without spin–orbit coupling. It leaves out each atom's field on itself, taking an atom to be all the points that lie nearest to it. With touching spheres as the atoms, it would be +0.0015 meV per magnetic atom, in place of +0.0018.", "In its projected form, r²SCAN sees the spin density only along the direction that is being tested, so a tilt of the spins away from that direction has no exchange field.", "The finest k-mesh has 6,000 points. The directions' energies are summed on it by tetrahedra, which have no smearing but converge more slowly with the k-mesh. The density, the spin and orbital moments and the elements' shares have a Gaussian smearing of 0.1 eV. The PAW data and the cutoff, of 561 eV, are the defaults of the DFT code."]}, "run_times": {"this_property": ["r²SCAN single point (6 atoms, 750 k-points, spin-polarised): 41 s on 4 vCPUs (Intel Xeon).", "NumPy and SciPy, dipolar sum over the spin density: 4 s on 4 vCPUs (Intel Xeon).", "r²SCAN single point with force-theorem magnetic anisotropy, continued from the converged state (6 atoms, 750 k-points, 6,000-point k-mesh for the non-self-consistent bands, spin-polarised): 5.1 min on 4 vCPUs (Intel Xeon).", "Together these used 24 vCPU-minutes."]}}